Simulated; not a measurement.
{"series": "Hf0.25Zr0.75O2 with n Sr on cation sites and n anion vacancies, in a cell of 32 formula units, stress-free", "what_changes": "the number n", "about": "These values are gathered from the members' own records, and the series may have further members that aren't given here. A pair of members is compared in the methods that have both. The methods disagree on it if two put it in opposite orders, each by more than any stated margin, and it's otherwise too close to tell if one is within that margin. Signs are counted likewise. A percentage is null where the mean size is within the margin. Agreement between methods doesn't show that they're right.", "quantities": [{"quantity": "the monoclinic (P2₁/c) phase's energy over the polar phase's, in meV per formula unit", "methods_and_checks": ["DFT, from structures that the learned potential PET-MAD proposed. Each semilocal functional has its own relaxations, and any other method is a single point on those of r²SCAN+rVV10. The nearest checks against measurements follow, for r²SCAN+rVV10. The tetragonal phase's energy over the monoclinic's at 0 K, against the heats of that change in hot HfO2 and ZrO2: 28% too high on 2 values (mark 30%); the change is 98% off. This missed our marks. Whether the dopants with which one lab found a high remanent polarisation (Y, La, Sr, Ba, Nd, Sm and Er) favour polar over monoclinic HfO2, at 6.25%, more than those with a low one (Al, Ga, In, Mg, Co and Ni): 42 of 42 pairs go the right way. This met our marks. The order within either group wasn't tested. Which way HfO2's phases move with more Y, Sr, Ba, Mg or Ce, against experiment: 5 of 6 go the right way. This met our marks. The wrong one is Mg's."], "members": [{"member": "n = 0 (Zr24Hf8O64)", "r²SCAN+rVV10": -36.4, "r²SCAN": -52.9, "PBEsol": -54.5, "LDA": -41.7, "HSE06": -63.9}, {"member": "n = 1 (Zr24Hf7SrO63)", "r²SCAN+rVV10": -23.8, "r²SCAN": -39.7, "PBEsol": -41.2, "LDA": -28.2, "HSE06": -51.5}, {"member": "n = 2 (Zr23Hf7Sr2O62)", "r²SCAN": -29.0, "PBEsol": -30.8, "LDA": -18.2, "HSE06": -39.8}]}, {"quantity": "the tetragonal (P4₂/nmc) phase's energy over the polar phase's, in meV per formula unit", "methods_and_checks": ["DFT, from structures that the learned potential PET-MAD proposed. Each semilocal functional has its own relaxations, and any other method is a single point on those of r²SCAN+rVV10. The nearest checks against measurements follow, for r²SCAN+rVV10. The tetragonal phase's energy over the monoclinic's at 0 K, against the heats of that change in hot HfO2 and ZrO2: 28% too high on 2 values (mark 30%); the change is 98% off. This missed our marks. Whether the dopants with which one lab found a high remanent polarisation (Y, La, Sr, Ba, Nd, Sm and Er) favour polar over monoclinic HfO2, at 6.25%, more than those with a low one (Al, Ga, In, Mg, Co and Ni): 42 of 42 pairs go the right way. This met our marks. The order within either group wasn't tested. Which way HfO2's phases move with more Y, Sr, Ba, Mg or Ce, against experiment: 5 of 6 go the right way. This met our marks. The wrong one is Mg's."], "members": [{"member": "n = 0 (Zr24Hf8O64)", "r²SCAN+rVV10": 40.3, "r²SCAN": 43.3, "PBEsol": 38.2, "LDA": 24.6, "HSE06": 42.8}, {"member": "n = 1 (Zr24Hf7SrO63)", "r²SCAN+rVV10": 24.3, "r²SCAN": 27.7, "PBEsol": 22.2, "LDA": 8.7, "HSE06": 26.6}, {"member": "n = 2 (Zr23Hf7Sr2O62)", "note": "In r²SCAN+rVV10 the tetragonal cell is nearer to the cubic phase than to the tetragonal one. Its own record lists a doubt. The cell that is listed as tetragonal is so only on average. It has distorted with the cell's own period, and only 49% of the Hf and Zr that could have eight bonds keep them. An undistorted tetragonal phase would lie higher.", "r²SCAN": -23.9, "PBEsol": -27.3, "LDA": -39.2, "HSE06": -27.3}]}, {"quantity": "the polar phase's gap, in eV", "methods_and_checks": ["DFT, from structures that the learned potential PET-MAD proposed. Each semilocal functional has its own relaxations, and any other method is a single point on those of r²SCAN+rVV10. The gap counts a defect's level. The nearest checks against measurements follow. The HSE06 gap, against a film of Hf0.5Zr0.5O2: 6% too high on 1 value (mark 10%). This met our marks."], "members": [{"member": "n = 0 (Zr24Hf8O64)", "r²SCAN+rVV10": 4.49, "r²SCAN": 4.48, "PBEsol": 3.95, "LDA": 3.97, "HSE06": 5.62}, {"member": "n = 1 (Zr24Hf7SrO63)", "r²SCAN+rVV10": 3.98, "r²SCAN": 4.02, "PBEsol": 3.53, "LDA": 3.5, "HSE06": 5.09}, {"member": "n = 2 (Zr23Hf7Sr2O62)", "r²SCAN+rVV10": 3.96, "r²SCAN": 4.01, "PBEsol": 3.51, "LDA": 3.48, "HSE06": 5.06}], "agreement": {"margin": 0.03, "all methods": {"on_each_member's_sign": {"agree": 3, "disagree": 0}, "on_each_pair's_order": {"agree": 2, "disagree": 0, "too_close_to_tell": 1}}, "r²SCAN against r²SCAN+rVV10": {"on_each_member's_sign": {"agree": 3, "disagree": 0}, "on_each_pair's_order": {"agree": 2, "disagree": 0, "too_close_to_tell": 1}, "mean_difference": 0.0267, "mean_absolute_difference_as_percent_of_the_mean_size": 0.8, "mean_absolute_difference_in_changes_between_members_as_percent_of_their_mean_size": 11.3}, "PBEsol against r²SCAN+rVV10": {"on_each_member's_sign": {"agree": 3, "disagree": 0}, "on_each_pair's_order": {"agree": 2, "disagree": 0, "too_close_to_tell": 1}, "mean_difference": -0.48, "mean_absolute_difference_as_percent_of_the_mean_size": 11.6, "mean_absolute_difference_in_changes_between_members_as_percent_of_their_mean_size": 17.0}, "LDA against r²SCAN+rVV10": {"on_each_member's_sign": {"agree": 3, "disagree": 0}, "on_each_pair's_order": {"agree": 2, "disagree": 0, "too_close_to_tell": 1}, "mean_difference": -0.493, "mean_absolute_difference_as_percent_of_the_mean_size": 11.9, "mean_absolute_difference_in_changes_between_members_as_percent_of_their_mean_size": 7.5}, "HSE06 against r²SCAN+rVV10": {"on_each_member's_sign": {"agree": 3, "disagree": 0}, "on_each_pair's_order": {"agree": 2, "disagree": 0, "too_close_to_tell": 1}, "mean_difference": 1.11, "mean_absolute_difference_as_percent_of_the_mean_size": 26.9, "mean_absolute_difference_in_changes_between_members_as_percent_of_their_mean_size": 5.7}}}, {"quantity": "the barrier to uniform reversal by the tetragonal structure, in meV per formula unit", "methods_and_checks": ["DFT, from structures that the learned potential PET-MAD proposed. Each semilocal functional has its own relaxations, and any other method is a single point on those of r²SCAN+rVV10. A barrier is its top over the starting state, so it leaves out the larger climb from any lower structure on the way. Barriers have no measured values. The nearest checks against measurements follow, for r²SCAN+rVV10. The steepest slope of a uniform reversal's energy against its polarisation, on the route where it's least, against the coercive fields along c of (111) HfO2 films with Ce, Y or Zr: 7.7 times as large on 5 values (mark 50%). This missed our marks. Films switch by nuclei and moving walls."], "members": [{"member": "n = 0 (Zr24Hf8O64)", "r²SCAN+rVV10": 51.6, "r²SCAN": 50.5, "PBEsol": 49.9, "LDA": 47.3, "HSE06": 49.8}, {"member": "n = 1 (Zr24Hf7SrO63)", "r²SCAN+rVV10": 45.2, "r²SCAN": 44.0, "PBEsol": 42.5, "LDA": 39.5, "HSE06": 41.4}, {"member": "n = 2 (Zr23Hf7Sr2O62)", "note": "No value, as the reversed state relaxed to a structure nearer to the tetragonal phase."}], "agreement": {"margin": 2.0, "all methods": {"on_each_member's_sign": {"agree": 2, "disagree": 0}, "on_each_pair's_order": {"agree": 1, "disagree": 0}}, "r²SCAN against r²SCAN+rVV10": {"on_each_member's_sign": {"agree": 2, "disagree": 0}, "on_each_pair's_order": {"agree": 1, "disagree": 0}, "mean_difference": -1.15, "mean_absolute_difference_as_percent_of_the_mean_size": 2.4, "mean_absolute_difference_in_changes_between_members_as_percent_of_their_mean_size": 1.6}, "PBEsol against r²SCAN+rVV10": {"on_each_member's_sign": {"agree": 2, "disagree": 0}, "on_each_pair's_order": {"agree": 1, "disagree": 0}, "mean_difference": -2.2, "mean_absolute_difference_as_percent_of_the_mean_size": 4.5, "mean_absolute_difference_in_changes_between_members_as_percent_of_their_mean_size": 15.6}, "LDA against r²SCAN+rVV10": {"on_each_member's_sign": {"agree": 2, "disagree": 0}, "on_each_pair's_order": {"agree": 1, "disagree": 0}, "mean_difference": -5.0, "mean_absolute_difference_as_percent_of_the_mean_size": 10.3, "mean_absolute_difference_in_changes_between_members_as_percent_of_their_mean_size": 21.9}, "HSE06 against r²SCAN+rVV10": {"on_each_member's_sign": {"agree": 2, "disagree": 0}, "on_each_pair's_order": {"agree": 1, "disagree": 0}, "mean_difference": -2.8, "mean_absolute_difference_as_percent_of_the_mean_size": 5.8, "mean_absolute_difference_in_changes_between_members_as_percent_of_their_mean_size": 31.3}}}, {"quantity": "the barrier to uniform reversal across the cation planes, in meV per formula unit", "methods_and_checks": ["DFT, from structures that the learned potential PET-MAD proposed. Each semilocal functional has its own relaxations, and any other method is a single point on those of r²SCAN+rVV10. A barrier is its top over the starting state, so it leaves out the larger climb from any lower structure on the way. Barriers have no measured values. The nearest checks against measurements follow, for r²SCAN+rVV10. The steepest slope of a uniform reversal's energy against its polarisation, on the route where it's least, against the coercive fields along c of (111) HfO2 films with Ce, Y or Zr: 7.7 times as large on 5 values (mark 50%). This missed our marks. Films switch by nuclei and moving walls."], "members": [{"member": "n = 0 (Zr24Hf8O64)", "r²SCAN+rVV10": 138.6, "r²SCAN": 152.0, "PBEsol": 143.6, "LDA": 139.5, "HSE06": 172.6}, {"member": "n = 1 (Zr24Hf7SrO63)", "r²SCAN+rVV10": 135.2, "r²SCAN": 146.5, "PBEsol": 139.1, "LDA": 136.6, "HSE06": 165.7}, {"member": "n = 2 (Zr23Hf7Sr2O62)", "r²SCAN+rVV10": 123.5, "r²SCAN": 132.2, "PBEsol": 124.8, "LDA": 124.4, "HSE06": 147.3}], "agreement": {"margin": 2.0, "all methods": {"on_each_member's_sign": {"agree": 3, "disagree": 0}, "on_each_pair's_order": {"agree": 3, "disagree": 0}}, "r²SCAN against r²SCAN+rVV10": {"on_each_member's_sign": {"agree": 3, "disagree": 0}, "on_each_pair's_order": {"agree": 3, "disagree": 0}, "mean_difference": 11.1, "mean_absolute_difference_as_percent_of_the_mean_size": 8.4, "mean_absolute_difference_in_changes_between_members_as_percent_of_their_mean_size": 31.1}, "PBEsol against r²SCAN+rVV10": {"on_each_member's_sign": {"agree": 3, "disagree": 0}, "on_each_pair's_order": {"agree": 3, "disagree": 0}, "mean_difference": 3.4, "mean_absolute_difference_as_percent_of_the_mean_size": 2.6, "mean_absolute_difference_in_changes_between_members_as_percent_of_their_mean_size": 24.5}, "LDA against r²SCAN+rVV10": {"on_each_member's_sign": {"agree": 3, "disagree": 0}, "on_each_pair's_order": {"agree": 3, "disagree": 0}, "mean_difference": 1.07, "mean_absolute_difference_as_percent_of_the_mean_size": 0.8, "mean_absolute_difference_in_changes_between_members_as_percent_of_their_mean_size": 3.3}, "HSE06 against r²SCAN+rVV10": {"on_each_member's_sign": {"agree": 3, "disagree": 0}, "on_each_pair's_order": {"agree": 3, "disagree": 0}, "mean_difference": 29.4, "mean_absolute_difference_as_percent_of_the_mean_size": 22.2, "mean_absolute_difference_in_changes_between_members_as_percent_of_their_mean_size": 67.5}}}, {"quantity": "the barrier on the lowest free path found, in meV per formula unit", "methods_and_checks": ["DFT, from structures that the learned potential PET-MAD proposed. Each semilocal functional has its own relaxations, and any other method is a single point on those of r²SCAN+rVV10. A barrier is its top over the starting state, so it leaves out the larger climb from any lower structure on the way. On a free path the rows of atoms needn't reverse in step, so its barrier depends on the cell's size. The main method is r²SCAN+rVV10. The other methods have only the saddle that is highest in the main one. Barriers have no measured values. The nearest checks against measurements follow, for r²SCAN+rVV10. The steepest slope of a uniform reversal's energy against its polarisation, on the route where it's least, against the coercive fields along c of (111) HfO2 films with Ce, Y or Zr: 7.7 times as large on 5 values (mark 50%). This missed our marks. Films switch by nuclei and moving walls."], "members": [{"member": "n = 0 (Zr24Hf8O64)", "note": "Its rows are in step at its top.", "r²SCAN+rVV10": 51.1, "r²SCAN": 50.1, "PBEsol": 49.3, "LDA": 45.7, "HSE06": 49.4}, {"member": "n = 1 (Zr24Hf7SrO63)", "r²SCAN+rVV10": 34.8, "r²SCAN": 33.0, "PBEsol": 32.2, "LDA": 29.4, "HSE06": 31.5}, {"member": "n = 2 (Zr23Hf7Sr2O62)", "note": "Not every route had a reversed state to search towards.", "r²SCAN+rVV10": 22.8, "PBEsol": 25.0, "LDA": 23.5, "HSE06": 33.8}]}, {"quantity": "the polarisation that reverses by the tetragonal structure, in μC/cm²", "methods_and_checks": ["DFT, from structures that the learned potential PET-MAD proposed. Each semilocal functional has its own relaxations, and any other method is a single point on those of r²SCAN+rVV10. The nearest checks against measurements follow, for r²SCAN+rVV10. The polarisation by the tetragonal route, against spontaneous ones inferred from Y-doped HfO2 films: 12% off on 3 values (mark 20%). This met our marks. That polarisation, against √3 times the remanent one of (111) HfO2 films with Ce, Y or Zr: 2.1 times as large on 5 values (mark 20%); the changes are 46% off; 2 of 2 go the right way. This missed our marks. A remanent value counts only the part of a film that is polar and switches."], "members": [{"member": "n = 0 (Zr24Hf8O64)", "r²SCAN+rVV10": 53.7, "r²SCAN": 51.8, "PBEsol": 54.4, "LDA": 56.5}, {"member": "n = 1 (Zr24Hf7SrO63)", "r²SCAN+rVV10": 48.3, "r²SCAN": 46.5, "PBEsol": 49.0, "LDA": 50.7}, {"member": "n = 2 (Zr23Hf7Sr2O62)", "note": "No value, as the reversed state relaxed to a structure nearer to the tetragonal phase."}], "agreement": {"margin": 0.3, "all methods": {"on_each_member's_sign": {"agree": 2, "disagree": 0}, "on_each_pair's_order": {"agree": 1, "disagree": 0}}, "r²SCAN against r²SCAN+rVV10": {"on_each_member's_sign": {"agree": 2, "disagree": 0}, "on_each_pair's_order": {"agree": 1, "disagree": 0}, "mean_difference": -1.85, "mean_absolute_difference_as_percent_of_the_mean_size": 3.6, "mean_absolute_difference_in_changes_between_members_as_percent_of_their_mean_size": 1.9}, "PBEsol against r²SCAN+rVV10": {"on_each_member's_sign": {"agree": 2, "disagree": 0}, "on_each_pair's_order": {"agree": 1, "disagree": 0}, "mean_difference": 0.7, "mean_absolute_difference_as_percent_of_the_mean_size": 1.4, "mean_absolute_difference_in_changes_between_members_as_percent_of_their_mean_size": 0.0}, "LDA against r²SCAN+rVV10": {"on_each_member's_sign": {"agree": 2, "disagree": 0}, "on_each_pair's_order": {"agree": 1, "disagree": 0}, "mean_difference": 2.6, "mean_absolute_difference_as_percent_of_the_mean_size": 5.1, "mean_absolute_difference_in_changes_between_members_as_percent_of_their_mean_size": 7.4}}}, {"quantity": "the polarisation that reverses across the cation planes, in μC/cm²", "methods_and_checks": ["DFT, from structures that the learned potential PET-MAD proposed. Each semilocal functional has its own relaxations, and any other method is a single point on those of r²SCAN+rVV10. The nearest checks against measurements follow, for r²SCAN+rVV10. The polarisation by the tetragonal route, against spontaneous ones inferred from Y-doped HfO2 films: 12% off on 3 values (mark 20%). This met our marks. That polarisation, against √3 times the remanent one of (111) HfO2 films with Ce, Y or Zr: 2.1 times as large on 5 values (mark 20%); the changes are 46% off; 2 of 2 go the right way. This missed our marks. A remanent value counts only the part of a film that is polar and switches."], "members": [{"member": "n = 0 (Zr24Hf8O64)", "r²SCAN+rVV10": 66.9, "r²SCAN": 68.2, "PBEsol": 66.6, "LDA": 66.4}, {"member": "n = 1 (Zr24Hf7SrO63)", "r²SCAN+rVV10": 64.8, "r²SCAN": 66.0, "PBEsol": 64.7, "LDA": 64.7}, {"member": "n = 2 (Zr23Hf7Sr2O62)", "r²SCAN+rVV10": 62.0, "r²SCAN": 63.3, "PBEsol": 62.3, "LDA": 62.3}], "agreement": {"margin": 0.3, "all methods": {"on_each_member's_sign": {"agree": 3, "disagree": 0}, "on_each_pair's_order": {"agree": 3, "disagree": 0}}, "r²SCAN against r²SCAN+rVV10": {"on_each_member's_sign": {"agree": 3, "disagree": 0}, "on_each_pair's_order": {"agree": 3, "disagree": 0}, "mean_difference": 1.27, "mean_absolute_difference_as_percent_of_the_mean_size": 2.0, "mean_absolute_difference_in_changes_between_members_as_percent_of_their_mean_size": 2.0}, "PBEsol against r²SCAN+rVV10": {"on_each_member's_sign": {"agree": 3, "disagree": 0}, "on_each_pair's_order": {"agree": 3, "disagree": 0}, "mean_difference": -0.0333, "mean_absolute_difference_as_percent_of_the_mean_size": 0.4, "mean_absolute_difference_in_changes_between_members_as_percent_of_their_mean_size": 12.2}, "LDA against r²SCAN+rVV10": {"on_each_member's_sign": {"agree": 3, "disagree": 0}, "on_each_pair's_order": {"agree": 3, "disagree": 0}, "mean_difference": -0.1, "mean_absolute_difference_as_percent_of_the_mean_size": 0.5, "mean_absolute_difference_in_changes_between_members_as_percent_of_their_mean_size": 16.3}}}]}